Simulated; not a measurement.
{"formula": "SrYAu2Ga2", "space_group": "P-3m1", "property": "relaxed structure and formation energy", "method": {"name": "r²SCAN", "program": "our DFT code", "known_error": "On alloys and other crystals with few anions or none in our tests, it missed measured formation enthalpies by 0.05 eV per atom and volumes by 1.5% on average. Its competing phases and elements may have used any of our builds. Put on one zero, their energies agreed within 0.13 meV per atom in nine of ten, but about one magnetic run in fifty ended in another state."}, "notes": ["A learned potential took the relaxation's first steps, and DFT finished it. No distortion of lower symmetry was looked for, except any that an order of spins or orbitals brings, so the crystal may be unstable against one.", "The values with spin–orbit coupling rest on a further run, with no atom moved. All the others leave it out. In our tests on six compounds, our DFT code and VASP differed by 0.01 eV per atom on average in the coupling's effect on the formation energy.", "The hull is built from a list of measured and predicted phases of these elements, in the same method. Most of those were relaxed by a learned potential and then loosely by DFT, which in a few left the potential's cell as it was.", "In our tests the cohesive energies of 22 transition metals missed by 0.4 eV per atom on average, and a compound carries its elements' errors in proportion.", "The states at the Fermi level are averaged over about 0.1 eV.", "Our list of phases has no other structure of this formula, so none was compared."], "values": {"formation_energy_eV_per_atom": -0.824, "energy_above_hull_meV_per_atom": 0, "cohesive_energy_eV_per_atom": 3.9, "band_gap_eV": 0.0, "states_at_fermi_level_per_eV_per_atom": 0.47, "unenhanced_sommerfeld_coefficient_mJ_per_K2_per_mol_of_atoms": 1.11, "density_g_per_cm3": 8.57, "volume_Å3_per_atom": 22.92, "magnetic_order": "none", "formation_energy_with_spin_orbit_eV_per_atom": -0.849, "band_gap_with_spin_orbit_eV": 0.0, "states_at_fermi_level_with_spin_orbit_per_eV_per_atom": 0.47, "dimensions_of_bonding": 3, "is_polar": false, "nearest_neighbours_Å": {"Au–Ga": 2.64, "Y–Au": 3.06, "Sr–Ga": 3.45}, "neighbours": {"Sr": "6 Ga at 3.45 Å, 6 Au at 3.47 Å and 2 Y at 3.79 Å", "Y": "6 Au at 3.06 Å, 6 Ga at 3.07 Å and 2 Sr at 3.79 Å", "Au": "4 Ga (3 at 2.64 and 1 at 3.11 Å), 3 Y at 3.06 Å and 3 Sr at 3.47 Å", "Ga": "4 Au (3 at 2.64 and 1 at 3.11 Å), 3 Y at 3.07 Å and 3 Sr at 3.45 Å"}, "lowest_mixture_of_other_formulas": [{"formula": "SrAuGa", "space_group": "Imm2", "share_of_atoms": 0.5, "formation_energy_eV_per_atom": -0.726, "structure_is_from": "OQMD"}, {"formula": "YAuGa", "space_group": "Imm2", "share_of_atoms": 0.5, "formation_energy_eV_per_atom": -0.921, "structure_is_by_analogy": true}], "energy_above_that_mixture_meV_per_atom": 0}, "structure": {"cell": {"a": 4.578, "c": 7.576}, "sites": [["Sr", "1a", 0, 0, 0], ["Y", "1b", 0, 0, 0.5], ["Au", "2d", "1/3", "2/3", 0.2963], ["Ga", "2d", "1/3", "2/3", 0.7064]], "relaxed_in": "r²SCAN", "before_relaxation": {"source": "a calculated one from the Alexandria database", "space_group": "P-3m1", "cell": {"a": 4.628, "c": 7.56}, "sites": [["Sr", "1a", 0, 0, 0], ["Y", "1b", 0, 0, 0.5], ["Au", "2d", "1/3", "2/3", 0.2945], ["Ga", "2d", "1/3", "2/3", 0.7068]]}}, "notes_on_the_results": {"notes": ["The formation energy is relative to fcc Sr (ferromagnetic in r²SCAN, unlike the real metal; the moments lower that metal by about 8 meV per Sr atom), hcp Y (ferromagnetic in r²SCAN, unlike the real metal; the moments lower that metal by about 40 meV per Y atom), fcc Au and α-Ga.", "No lower state came from starting with parallel spins."]}, "run_times": {"relaxation_and_ground_state": ["The learned potential PET-MAD, first guess at the structure, which DFT may not use (6 atoms): 15 s on 4 vCPUs (AMD EPYC).", "Our DFT code, r²SCAN single point, 5 runs (6 atoms): from 9 s (75 k-points, spin-polarised) to 16 s (847 k-points) on 4 vCPUs (AMD EPYC), summing to 59 s.", "Our DFT code, r²SCAN relaxation (6 atoms, 320 k-points, 6 steps): 18 s on 4 vCPUs (AMD EPYC).", "Our DFT code, r²SCAN single point with band energies (6 atoms, 450 k-points, bands at 207 k-points): 26 s on 4 vCPUs (AMD EPYC).", "Our DFT code, r²SCAN single point with density of states (6 atoms, 196 k-points, 1,568-point k-mesh for the density of states): 14 s on 4 vCPUs (AMD EPYC).", "Our DFT code, r²SCAN+SOC single point with density of states (6 atoms, 196 k-points, 1,568-point k-mesh for the density of states): 19 s on 16 vCPUs (AMD EPYC).", "Together these used 14 vCPU-minutes."]}}